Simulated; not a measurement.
{"formula": "Bi2In4S9", "space_group": "P-3c1", "property": "point defect", "of": {"defect": "S on In's site", "site": ["In", "4d", "1/3", "2/3", 0.0199]}, "method": {"name": "HSE06 supercell at one k-point, with the atoms held where r²SCAN left them after a search in PBEsol, and corrected for its size", "program": "VASP 6.6.1, with our DFT code for the band gap and the permittivities, and pydefect 0.10.1 for the correction"}, "notes": ["Only the nearest neighbours are listed, so longer bonds may be left out.", "The remaining notes are on the crystal's structure and ground state.", "Without spin–orbit coupling, the gap in r²SCAN of a compound of Pb, Bi or Po can be far wider than the real one, as it is in PbTe and Bi₂Te₃.", "With spin–orbit coupling a gap in r²SCAN is usually too narrow, so it needn't be nearer the real one than the gap without."], "caution": "The crystal's structure or ground state is in some doubt; see the notes after the results.", "structure": {"cell": {"a": 6.765, "c": 18.208}, "sites": [["Bi", "4c", 0, 0, 0.146], ["In", "4d", "1/3", "2/3", 0.0199], ["In", "4d", "1/3", "2/3", 0.3154], ["S", "6f", 0.32, 0, 0.25], ["S", "12g", 0.0343, 0.3829, 0.919]], "relaxed_in": "r²SCAN", "starting_structure": "a calculated one from the Alexandria database"}, "values": {"host_band_gap_eV": 1.95, "stable_charges": [1, -1], "transition_levels": [{"charges": "+1/-1", "above_valence_band_eV": 0.91, "below_conduction_band_eV": 1.05}]}, "ground_state": {"method": "r²SCAN", "program": "our DFT code", "energy_above_hull_meV_per_atom": 54, "magnetic_order": "none"}, "notes_on_the_results": {"notes": ["Charges from +3 to −1 were calculated, in a supercell of 90 atoms whose images lie 11.7 Å apart. There, at one mean-value k-point, away from Γ, VASP relaxed 20 defect structures with PBEsol, and then, with r²SCAN, the best at each charge that the defect held. A relaxation stops, often at its first step in the second functional, once it is predicted to gain under 4 meV more in the first or 8 meV in the second, and that gain is counted. One that runs out of steps may have up to 50 meV left. The size correction (after Kumagai and Oba) uses a static permittivity of 25 to 29 by axis. Of two sites it is on the one that is lowest at a charge of +3, by 0.41 eV in PBEsol. Its other charges were started only there, and on another site its levels may differ.", "VASP then ran HSE06 on four of the defect's structures and on the perfect cell, with the atoms held. Those are the states that were stable in r²SCAN or might become so, and the hybrid hasn't tested any other charge. The valence-band top is the perfect cell's highest level, moved by r²SCAN's step from its k-point to the true top, and the gap of 2.0 eV is HSE06's by our DFT code. These values leave out spin–orbit coupling, which narrows the ground state's gap by 0.22 eV.", "As the Fermi level rises through the gap, the defect's charge goes from +1 to −1. (+1/−1) lies 0.91 eV above the valence-band top and 1.05 eV below the conduction-band bottom. It takes more than one electron at once (negative U), and there the charge 0 lies 0.14 eV higher.", "Counting from the valence-band top, the study from r²SCAN's energies, in the same gap, has (+1/−1) at 0.81 eV.", "At a charge of +1, it has 3 S at 2.04 to 2.15 Å, where In had 6 S at 2.59 to 2.70 Å (of which 3 S are now 3.02 to 3.25 Å away), and lies 0.8 Å off the site. At a charge of −1, it has 2 S at 2.09 Å, where In had 6 S at 2.59 to 2.70 Å (of which 4 S are now 2.92 to 3.79 Å away), and lies 1.4 Å off the site.", "The remaining notes are on the crystal's structure and ground state.", "Another structure of this formula, a measured one (COD 2107395) in space group P2_1/m, lies 48 meV per atom below the crystal.", "The ground state's band edges weren't searched for again with spin–orbit coupling, so its gap with that may be too wide."], "on_the_method": {"known_error": "This sort of defect wasn't checked systematically, but donors' levels deeper than 0.1 eV were 0.3 eV from measured ones on average, and anion vacancies' 0.5 eV."}}, "run_times": {"this_property": ["Our DFT code, r²SCAN single point (30 atoms, 36 k-points): 20 s on 4 vCPUs (AMD EPYC).", "Our DFT code, HSE06 single point with band energies (30 atoms, 36 k-points, bands at 2 k-points): 3.6 min on 32 vCPUs (AMD EPYC).", "Our DFT code, r²SCAN single point with band energies (30 atoms, 36 k-points, bands at 4 k-points): 18 s on 16 vCPUs (AMD EPYC).", "Our DFT code, r²SCAN DFPT Γ-point phonons, permittivity and Born charges with their ground state (30 atoms, 36 k-points, further k-points of its own for the field's response): 2.3 min on 16 vCPUs (AMD EPYC).", "pydefect, finite-size charge corrections, 27 runs: 2 to 6 s each on 4 vCPUs (AMD EPYC), summing to 80 s.", "Its runs, timed or not, include those on the perfect crystal, and the semilocal search for the defect's structures."]}}